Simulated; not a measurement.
{"formula": "LiNbTeO6", "space_group": "R3", "property": "orbital make-up of the electronic states", "method": {"name": "r²SCAN, with Löwdin's projections of the states", "program": "our DFT code", "known_error": "In our tests on 61 crystals, our DFT code and VASP agreed within 0.05 eV on a centre and 1 point on a share nine times in ten, but another choice of orbitals often changes a share by 10 to 60% of itself, and typically moves a centre by 0.1 eV, or by 0.3 for an early metal's d and 0.7 for a metal's p."}, "notes": ["Our DFT code projects the states on free atoms' orbitals, made orthogonal by Löwdin's method, and our own script averages over energy, so counts and shares are approximate.", "A shell's centre is the mean energy of the middle 80% of its filled states, over all its element's atoms, and its marks are the means around their 10% and 90% points. Its count includes its share of the bonds, so a formally empty shell has one too.", "What a shell has below the lowest energy that is counted, as in the 2s bands of N, O and F, is left out, so its count can be short.", "Energies are from the valence-band top, and states are counted down to −12 eV, or −17 for Te 5s. A shell may have gaps between its marks, so its centre is a mean and needn't be a level. Weight in a distant band can pull a mark far out, and the centre too.", "The shares of the highest filled and the lowest empty state are means over any states that are degenerate with them. Those within 0.3 eV can differ, since a flatter band nearby can outweigh that state.", "The rest of the states lies in shells that aren't named, such as most elements' outer s, or in no orbital, as between the atoms. Most metals' empty p shells aren't projected on, so their neighbours' counts and shares take in part of that weight.", "These states are calculated without spin–orbit coupling, which would split Te 5p.", "The remaining notes are on the crystal's structure and ground state.", "The gap in r²SCAN is typically 20 to 30% too narrow, by our tests."], "structure": {"cell": {"a": 5.124, "c": 13.467}, "sites": [["Li", "3a", 0, 0, 0], ["Nb", "3a", 0, 0, 0.2793], ["Te", "3a", 0, 0, 0.7802], ["O", "9b", 0.0138, 0.4075, 0.5365], ["O", "9b", 0.0444, 0.705, 0.3696]], "relaxed_in": "r²SCAN", "starting_structure": "a calculated one, made by putting other elements into a structure from the Materials Project or the Crystallography Open Database and relaxing it with the learned potential PET-OMat"}, "values": {"filled_shells": {"Nb 4d": {"electrons_per_atom": 2.5, "centre_eV": -3.6, "lower_mark_eV": -6.5, "upper_mark_eV": -1.4}, "Te 5s": {"electrons_per_atom": 0.6, "centre_eV": -9.37, "lower_mark_eV": -9.6, "upper_mark_eV": -8.3}, "Te 5p": {"electrons_per_atom": 1.2, "centre_eV": -5.5, "lower_mark_eV": -6.2, "upper_mark_eV": -3.4}, "O 2p": {"electrons_per_atom": 5.0, "centre_eV": -2.15, "lower_mark_eV": -5.5, "upper_mark_eV": -0.4}}, "shares_within_0.3_eV_of_the_valence_band_top_percent": {"O 2p": 97, "Nb 4d": 1, "the rest": 1}, "shares_within_0.3_eV_of_the_conduction_band_bottom_percent": {"Nb 4d": 41, "O 2p": 27, "Te 5s": 20, "Te 5p": 1, "the rest": 11}, "shares_of_the_highest_filled_state_percent": {"O 2p": 99, "the rest": 1}, "shares_of_the_lowest_empty_state_percent": {"Nb 4d": 40, "O 2p": 26, "Te 5s": 21, "the rest": 12}}, "ground_state": {"method": "r²SCAN", "program": "our DFT code", "energy_above_hull_meV_per_atom": 0, "magnetic_order": "none"}, "run_times": {"this_property": ["Our DFT code, r²SCAN single point with density of states (9 atoms, 6×6×6 k-mesh, 13×13×13 k-mesh for the density of states): 30 s on 16 vCPUs (Intel Xeon)."]}}